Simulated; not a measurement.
{"formula": "SrNbGe3", "space_group": "P6_3/mmc", "property": "electric field gradients and quadrupole couplings", "method": {"name": "r²SCAN", "program": "dft", "known_error": "In our tests on 74 crystals, 83 quadrupole couplings of various elements lay typically 10% from the measured ones, and within 25% four times in five, though small ones can be far off."}, "notes": ["The gradients are for atoms at rest. Vzz is the tensor's principal value of largest size. A coupling is the size of eQVzz/h, for the isotope's tabulated quadrupole moment Q (Stone, IAEA, INDC(NDS)-0833, 2021)."], "caution": "Some of these results are doubtful; see the notes after them.", "structure": {"cell": {"a": 6.391, "c": 6.003}, "sites": [["Sr", "2c", "1/3", "2/3", 0.25], ["Nb", "2a", 0, 0, 0], ["Ge", "6h", 0.8005, 0.601, 0.25]], "relaxed_in": "r²SCAN", "starting_structure": "a calculated one from the Alexandria database"}, "values": {"sites": {"Sr": {"Vzz_1e21_V_per_m2": 1.08, "asymmetry": 0.0, "isotope": "87Sr", "quadrupole_coupling_size_MHz": 7.94, "highest_NQR_line_MHz": 1.32}, "Nb": {"Vzz_1e21_V_per_m2": -6.31, "asymmetry": 0.0, "Vzz_axis": "along c", "isotope": "93Nb", "quadrupole_coupling_size_MHz": 48.8, "highest_NQR_line_MHz": 8.13}, "Ge": {"Vzz_1e21_V_per_m2": 3.91, "asymmetry": 0.45, "isotope": "73Ge", "quadrupole_coupling_size_MHz": 18.5, "highest_NQR_line_MHz": 3.04}}}, "ground_state": {"method": "r²SCAN", "program": "dft", "energy_above_hull_meV_per_atom": 43, "magnetic_order": "none"}, "notes_on_the_results": {"notes": ["By Löwdin's projections, Nb's d orbitals hold 4.34 electrons, and dxy + dx²−y² − (dxz + dyz)/2 − dz² is −0.11, with z along the axis of Vzz. These counts move charge from anions to cations, so they compare only between sites with like neighbours, and to about 0.03 electron. A positive imbalance makes Vzz more positive, but uneven p orbitals, which aren't counted, often outweigh it.", "At Sr and Ge, a coarser mesh of k-points may change the gradient by up to a quarter, or by 0.04 × 10²¹ V/m² where it is small."]}, "run_times": {"this_property": ["r²SCAN single point with electric field gradients (10 atoms, 2,366 k-points): 14 s on 16 vCPUs (AMD EPYC).", "r²SCAN single point with electric field gradients (10 atoms, 1,100 k-points): 24 s on 4 vCPUs (AMD EPYC).", "r²SCAN single point (10 atoms, 8×8×8 k-mesh): 23 s on 4 vCPUs (AMD EPYC).", "Together these used 6.9 vCPU-minutes."]}}